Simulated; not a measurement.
{"formula": "C24H38N2O4", "space_group": "P-1", "property": "effective masses", "method": {"name": "r²SCAN+rVV10 without spin–orbit coupling or phonons, as the bare bands' conductivity masses, averaged over each edge's carriers at 300 K", "program": "The DFT code and BoltzTraP2 26.3.1"}, "notes": ["A carrier's mass is the harmonic mean over directions.", "The distance to the next band is the least at one k-point, among the states within 0.1 eV of the edge.", "A density-of-states mass gives the effective density of states at 300 K, and can lie under the conductivity mass where a band isn't parabolic.", "Values are capped at 50 mₑ. A heavier mass is only rough, and the interpolation's noise can make it far too light.", "The remaining notes are on the crystal's structure and ground state.", "In a crystal of molecules, the gap in r²SCAN+rVV10 was typically 35 to 45% narrower than by G₀W₀ in our tests."], "structure": {"cell": {"a": 7.524, "b": 8.455, "c": 9.784, "alpha": 68.99, "beta": 85.61, "gamma": 74.7}, "sites": [["C", "2i", 0.0239, 0.0616, 0.4341], ["C", "2i", 0.0892, 0.879, 0.6919], ["C", "2i", 0.1836, 0.1197, 0.4344], ["C", "2i", 0.1733, 0.4463, 0.6883], ["C", "2i", 0.1654, 0.2969, 0.9612], ["C", "2i", 0.2417, 0.9405, 0.6904], ["C", "2i", 0.2306, 0.7836, 0.252], ["C", "2i", 0.2877, 0.0633, 0.5598], ["C", "2i", 0.2679, 0.3989, 0.8345], ["C", "2i", 0.3605, 0.8781, 0.8259], ["C", "2i", 0.3999, 0.4683, 0.3006], ["C", "2i", 0.4161, 0.6493, 0.2837], ["H", "2i", 0.0545, 0.7854, 0.7925], ["H", "2i", 0.0294, 0.5149, 0.6928], ["H", "2i", 0.0246, 0.3745, 0.9631], ["H", "2i", 0.1397, 0.75, 0.3445], ["H", "2i", 0.1764, 0.3287, 0.6646], ["H", "2i", 0.158, 0.1749, 0.9493], ["H", "2i", 0.1656, 0.7865, 0.1547], ["H", "2i", 0.2235, 0.2081, 0.3328], ["H", "2i", 0.235, 0.5335, 0.5979], ["H", "2i", 0.2354, 0.2623, 0.0655], ["H", "2i", 0.2473, 0.9137, 0.234], ["H", "2i", 0.2801, 0.5168, 0.8514], ["H", "2i", 0.3003, 0.4308, 0.3853], ["H", "2i", 0.3512, 0.4694, 0.1977], ["H", "2i", 0.4096, 0.108, 0.5613], ["H", "2i", 0.455, 0.1633, 0.8456], ["H", "2i", 0.478, 0.6464, 0.3825], ["H", "2i", 0.4722, 0.7276, 0.0625], ["H", "2i", 0.4698, 0.6316, 0.6683], ["O", "2i", 0.3431, 0.7408, 0.9282], ["O", "2i", 0.4713, 0.9658, 0.8281], ["N", "2i", 0.4606, 0.2874, 0.84]], "relaxed_in": "r²SCAN+rVV10", "starting_structure": "a measured one from the Crystallography Open Database"}, "values": {"electron_mass_mₑ": 38, "electron_masses_by_direction_mₑ": {"at 12° from the normal to the ac plane": 21, "at 15° from [101]": 38, "at 7° from [10−1]": "over 50"}, "electron_density_of_states_mass_mₑ": 12, "effective_density_of_conduction_states_at_300_K_per_cm3": 9.9e+20, "conduction_bottom_at": "Γ", "distance_to_the_next_conduction_band_eV": 0.56, "hole_mass_mₑ": 13, "hole_masses_by_direction_mₑ": {"at 8° from a": 5.2, "at 13° from c": 38, "normal to the ac plane": "over 50"}, "hole_density_of_states_mass_mₑ": 11, "effective_density_of_valence_states_at_300_K_per_cm3": 9.1e+20, "valence_top_at": "Γ", "distance_to_the_next_valence_band_eV": 0.12}, "ground_state": {"method": "r²SCAN+rVV10", "program": "dft", "energy_above_hull_meV_per_atom": 86, "magnetic_order": "none"}, "notes_on_the_results": {"notes": ["Electrons, whose edge lies at Γ: 20.8 mₑ at 12° from the normal to the ac plane, 37.6 at 15° from [101] and 200 at 7° from [10−1], with a harmonic mean of 37.6. Their density-of-states mass, with all bands and valleys, is 11.6 mₑ. At the edge's own wavevector, the next band lies 0.64 eV higher. Among the states within 0.1 eV of the edge, that vertical distance falls to about 0.56 eV.", "Holes, whose edge lies at Γ: 5.22 mₑ at 8° from a, 37.9 at 13° from c and 120 normal to the ac plane, with a harmonic mean of 13.3. Their density-of-states mass, with all bands and valleys, is 11.0 mₑ. At the edge's own wavevector, the next band lies 0.22 eV lower. Among the states within 0.1 eV of the edge, that vertical distance falls to about 0.12 eV.", "The remaining notes are on the crystal's structure and ground state.", "Its volume ends 8% smaller than in the measured structure from which it began. The calculation leaves out thermal and zero-point expansion."], "on_the_method": {"known_error": "We have no test on crystals of molecules or on bands as narrow as its electrons' and holes', whose masses depend strongly on the functional, and whose real carriers often hop as small polarons."}}, "run_times": {"this_property": ["r²SCAN+rVV10 single point with band energies, 5 runs (68 atoms, 18 k-points): from 14 s (bands at 1 k-point) to 59 s (bands at 320 k-points) on 16 vCPUs (Intel Xeon), summing to 3.4 min.", "BoltzTraP2, band interpolation and Boltzmann transport (68 atoms, 5 bands, 252 irreducible k-points): 2 s on 4 vCPUs (AMD EPYC).", "Together these used 55 vCPU-minutes."]}}